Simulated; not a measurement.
{"formula": "BaLa2Ag2Sn2", "space_group": "R-3m", "property": "Mössbauer parameters", "of": {"nucleus": "119Sn"}, "method": {"name": "r²SCAN", "program": "dft", "known_error": "In our tests its isomer shifts missed 27 measured ones by 0.12 mm/s on average, and its splittings were typically a quarter off, and too large for tin(II)."}, "notes": ["The parameters are for atoms at rest. Velocities are for the γ ray of 23.87 keV. The splitting has the sign of eQVzz, for the excited level's tabulated quadrupole moment Q of −132 mb (Stone, IAEA, INDC(NDS)-0833, 2021).", "The isomer shift is against CaSnO₃ or SnO₂, from the density at the nucleus by a straight line that is fitted to the measured shifts of 27 sites. How well it ranks similar crystals hasn't been tested.", "Spin–orbit coupling is left out, which can move the gradients at and beside Sn. In our tests it moved some heavy elements' by next to nothing, and Bi's in Bi₂Se₃ by over half."], "caution": "The crystal's structure or ground state is in some doubt; see the notes after the results.", "structure": {"cell": {"a": 4.946, "c": 29.792}, "sites": [["Ba", "3a", 0, 0, 0], ["La", "6c", 0, 0, 0.14], ["Ag", "6c", 0, 0, 0.4336], ["Sn", "6c", 0, 0, 0.2553]], "relaxed_in": "r²SCAN", "starting_structure": "a calculated one from the Alexandria database"}, "values": {"sites": {"Sn": {"isomer_shift_mm_per_s": 1.9, "quadrupole_splitting_mm_per_s": 0.74, "Vzz_1e21_V_per_m2": -8.94, "asymmetry": 0, "Vzz_axis": "along c"}}}, "ground_state": {"method": "r²SCAN", "program": "dft", "energy_above_hull_meV_per_atom": 105, "magnetic_order": "none"}, "notes_on_the_results": {"notes": ["By Löwdin's projections, Sn's valence shell holds 1.44 s and 3.21 p electrons, of which the p orbital along the axis of Vzz holds 1.10 electrons, and the two across it 1.05 each on average. These counts move charge from anions to cations, so they compare only between sites with like neighbours, and to about 0.03 electron. In our tests an imbalance of under 0.2 electron followed the gradient poorly. In a few test crystals an s electron was worth about +3.6 mm/s of shift, and a p electron −0.4.", "The remaining notes are on the crystal's structure and ground state.", "The ground state's bands, in r²SCAN, touch or overlap only slightly, and that functional can close a real gap."]}, "run_times": {"this_property": ["r²SCAN single point with electric field gradients, 2 runs (7 atoms): 13 s (1,323 k-points) and 21 s (2,646 k-points) on 16 vCPUs (AMD EPYC).", "r²SCAN single point (7 atoms, 400 k-points): 22 s on 4 vCPUs (AMD EPYC).", "Together these used 11 vCPU-minutes."]}}